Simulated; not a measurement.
{"formula": "SrAg5Ge2", "space_group": "Immm", "property": "plasma frequency and Fermi velocity", "method": {"name": "r²SCAN", "program": "The DFT code and BoltzTraP2 26.3.1", "known_error": "In our tests on 28 metals, its plasma frequencies missed the measured ones by 13% in the median and were mostly too high, most of all in the magnets Fe and FeSn, at 1.7 and 2.6 times the measured."}, "notes": ["BoltzTraP2 interpolated the bands from 561 irreducible k-points. The sums over the Fermi surface are at 300 K, without spin–orbit coupling. The plasma frequency is Drude's, unscreened. All electrons are taken to have one mean free path λ, which isn't calculated. Correlations that make electrons heavier are left out."], "structure": {"cell": {"a": 4.381, "b": 7.613, "c": 9.877}, "sites": [["Sr", "2a", 0, 0, 0], ["Ag", "2d", 0.5, 0, 0.5], ["Ag", "8l", 0, 0.1827, 0.3499], ["Ge", "4j", 0.5, 0, 0.241]], "relaxed_in": "r²SCAN", "starting_structure": "a calculated one from the Alexandria database"}, "values": {"plasma_frequency_eV": 4.69, "rms_fermi_velocity_1e5_m_per_s": 7.45, "resistivity_times_mean_free_path_1e-16_ohm_m2": 17.4, "lowest_plasma_frequency_eV": 4.36, "highest_plasma_frequency_eV": 5.05, "resistivity_times_mean_free_path_along_best_axis_1e-16_ohm_m2": 15.5, "resistivity_times_mean_free_path_along_worst_axis_1e-16_ohm_m2": 19.4}, "ground_state": {"method": "r²SCAN", "program": "dft", "energy_above_hull_meV_per_atom": 94, "magnetic_order": "none"}, "notes_on_the_results": {"notes": ["The plasma frequency is 5.05 eV along b, 4.63 along a and 4.36 along c, with a root mean square of 4.69. On their own k-mesh, these sums have 0.31 states per eV and atom at the Fermi level.", "The resistivity times λ is 15.5 × 10⁻¹⁶ Ω m² along b, 17.6 along a and 19.4 along c, with a harmonic mean of 17.4."]}, "run_times": {"this_property": ["r²SCAN single point with band energies (8 atoms, 288 k-points, bands at 78 k-points): 45 s on 4 vCPUs (Intel Xeon).", "r²SCAN single point with band energies, 4 runs (8 atoms, 288 k-points): from 7 s (bands at 200 k-points) to 18 s (bands at 320 k-points) on 16 vCPUs (AMD EPYC), summing to 51 s.", "BoltzTraP2, band interpolation and Boltzmann transport, 3 runs (8 atoms, 5 bands): from 6 s (78 irreducible k-points) to 9 s (561 irreducible k-points) on 4 vCPUs (AMD EPYC), summing to 21 s.", "Together these used 18 vCPU-minutes."]}}